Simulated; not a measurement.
{"formula": "RbHo(SeO4)2", "space_group": "P-3", "property": "electric field gradients and quadrupole couplings", "method": {"name": "r²SCAN", "program": "our DFT code", "known_error": "In our tests on 74 crystals, 83 quadrupole couplings of various elements lay typically 10% from the measured ones, and within 25% four times in five, though small ones can be far off."}, "notes": ["The gradients are for atoms at rest. Vzz is the tensor's principal value of largest size. A coupling is the size of eQVzz/h, for the isotope's tabulated quadrupole moment Q (Stone, IAEA, INDC(NDS)-0833, 2021). A site's number counts its element's sites in the structure's order.", "Any hyperfine field from the 4f moments of Ho is left out.", "The remaining notes are on the crystal's structure and ground state.", "Ho is calculated as trivalent, with its 4f electrons held in the core, so their moment and levels are left out. Its PAW file is pslibrary's, regenerated with an added f projector that was set by agreement with VASP.", "The gap in r²SCAN is usually too narrow, but the 4f levels that are left out, above all Pr's and Tb's, can really lie inside a wide gap, and make the real one narrower still."], "values": {"sites": {"Rb": {"Vzz_1e21_V_per_m2": 3.0, "asymmetry": 0.0, "Vzz_axis": "along c", "isotope": "87Rb", "quadrupole_coupling_size_MHz": 9.69, "highest_NQR_line_MHz": 4.84}, "Ho": {"Vzz_1e21_V_per_m2": null}, "Se": {"Vzz_1e21_V_per_m2": -6.72, "asymmetry": 0.0}, "O1": {"Vzz_1e21_V_per_m2": 18.2, "asymmetry": 0.0, "isotope": "17O", "quadrupole_coupling_size_MHz": 11.3, "highest_NQR_line_MHz": 3.38}, "O2": {"Vzz_1e21_V_per_m2": 16.6, "asymmetry": 0.01, "isotope": "17O", "quadrupole_coupling_size_MHz": 10.3, "highest_NQR_line_MHz": 3.08}}}, "structure": {"cell": {"a": 5.388, "c": 8.444}, "sites": [["Rb", "1a", 0, 0, 0], ["Ho", "1b", 0, 0, 0.5], ["Se", "2d", "1/3", "2/3", 0.2686], ["O", "2d", "1/3", "2/3", 0.0776], ["O", "6g", 0.0775, 0.3566, 0.3374]], "relaxed_in": "r²SCAN", "starting_structure": "a calculated one from the Alexandria database"}, "ground_state": {"method": "r²SCAN", "program": "our DFT code", "energy_above_hull_meV_per_atom": 0, "magnetic_order_without_4f_moments": "none"}, "notes_on_the_results": {"notes": ["In 10²¹ V/m², Vzz comes out as −7.21 (asymmetry 0.00) at Ho. That isn't given as a value, since the 4f electrons are frozen as a round shell, which leaves out their own gradient."]}, "run_times": {"this_property": ["Our DFT code, r²SCAN single point with electric field gradients (12 atoms, 192 k-points): 20 s on 4 vCPUs (Intel Xeon)."]}}